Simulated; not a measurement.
{"formula": "Pb2CoWO6", "space_group": "C2/m", "property": "surface energy and band edges", "of": {"face": "(1 0 -1)", "termination": "2 O, with O at 1.02 Å beneath it as cut"}, "method": {"name": "r²SCAN+U (U = 2.3 eV on Co and 3 eV on W) on a slab, with HSE06 for the band edges that are marked so", "program": "dft", "known_error": "Magnets with a gap are untested, and on ten faces of other crystals ionisation energies were on average 0.8 eV too low in r²SCAN and 0.4 eV off in HSE06, and up to 1.7 and 1.1 too low. No slab in those tests had a U."}, "notes": ["The slab was started in the crystal's magnetic order, and no other was tried at the face.", "The moments are sizes, for each element's outermost atoms, however deep those lie. Each is within a sphere whose radius is about 0.4 of its atom's shortest bond, so a change in that bond at the face changes the value by that alone.", "The cut parts a slightly buckled plane of atoms, and a face that ends in the whole plane can have very different values.", "The slab is bare and stoichiometric. A learned potential (PET-OMat) chose its cut and starting positions, from which r²SCAN+U relaxed it, with its middle held. A reconstruction may have been missed.", "The remaining notes are on the crystal's structure and ground state.", "In our tests on oxides, the gap in r²SCAN with a U missed measured ones by 0.5 eV on average, and was about as often too wide as too narrow.", "r²SCAN+U can choose the wrong magnetic order, or give one to a crystal that really has none."], "caution": "Some of these results are doubtful; see the notes after them.", "values": {"surface_energy_J_per_m2": 0.61, "ionisation_energy_eV": 5.92, "electron_affinity_eV": 3.6, "ionisation_energy_hse06_eV": 6.32, "electron_affinity_hse06_eV": 3.38, "gap_at_face_eV": 2.32, "tensile_surface_stress_averaged_over_directions_N_per_m": 0.1, "outer_atoms_move_out_from_slab_middle_A": {"O": {"least": -0.26, "greatest": 0.03}}, "moment_within_spheres_of_topmost_atoms_μB": {"Co": 2.47}, "their_moment_within_spheres_in_the_crystal_μB": {"Co": 2.64}}, "structure": {"cell": {"a": 9.746, "b": 5.647, "c": 5.71, "beta": 125.49}, "sites": [["Pb", "4i", 0.25, 0, 0.7391], ["Co", "2a", 0, 0, 0], ["W", "2d", 0, 0.5, 0.5], ["O", "4i", 0.2623, 0, 0.2042], ["O", "8j", 0.034, 0.2596, 0.2976]], "relaxed_in": "r²SCAN+U (U = 2.3 eV on Co and 3 eV on W)", "starting_structure": "a calculated one from the Materials Project", "slab": {"atoms": 120, "thickness_A": 17.1, "surface_cell": {"a": 5.65, "b": 15.87, "gamma": 90.0}}}, "ground_state": {"method": "r²SCAN+U", "program": "dft", "energy_above_hull_meV_per_atom": 19, "magnetic_order": "antiferromagnetic"}, "notes_on_the_results": {"notes": ["In HSE06 the crystal and the slab may have their open shells in different states, so its band edges are less sure.", "The surface stress isn't converged with thickness: a thinner slab gives -0.3 N/m.", "The cut breaks 13.4 Pb–O (2.59 to 2.61 Å) and 8.9 Co–O (2.12 Å) bonds per nm², besides 13.4 Pb–O (3.07 to 3.12 Å) contacts, for the two new faces together.", "In the slab's middle, the orbitals that have a U started from the crystal's own filling. Near its faces they went on from a thinner slab's, which had started from that too. The free atoms were slightly shaken. Some or all of the outer Co ions ended in another filling than the crystal's. The outer ions' other fillings weren't searched, and one may lie lower.", "The values leave out spin–orbit coupling, which takes the crystal's gap from 2.32 to 2.29 eV, and can move both band edges."]}, "run_times": {"this_property": ["The learned potential PET-OMat, first guess at the structure, which DFT may not use (20 atoms): 13 s on 4 vCPUs (AMD EPYC).", "The learned potential PET-OMat, screening and relaxations of candidate slabs, 4 runs: from 3.1 min (at most 96 atoms, 1 face) to 8.2 min (at most 200 atoms, 3 faces) on 16 vCPUs, summing to 20 min.", "r²SCAN+U relaxation in a fixed cell, 8 runs (spin-polarised): from 59 s (20 atoms, 72 k-points, 6 steps) to 19 min (80 atoms, 6 k-points, cell with vacuum, 16 steps) on 16 vCPUs (AMD EPYC), summing to 56 min.", "r²SCAN+U single point, 9 runs (spin-polarised): from 15 s (20 atoms, 72 k-points) to 3.6 min (120 atoms, 8 k-points, cell with vacuum) on 16 vCPUs (AMD EPYC), summing to 13 min.", "r²SCAN+U single point with band energies (120 atoms, 8 k-points, bands at 22 k-points, spin-polarised, cell with vacuum): 11 min on 16 vCPUs (AMD EPYC).", "r²SCAN+U single point with band energies (20 atoms, 30 k-points, bands at 1 k-point, spin-polarised): 23 s on 4 vCPUs (AMD EPYC).", "HSE06 single point with band energies (20 atoms, 30 k-points, bands at 3 k-points, spin-polarised): 90 s on 16 vCPUs (AMD EPYC).", "HSE06 single point, with its SCF unconverged (80 atoms, 3 k-points, spin-polarised, cell with vacuum): 8.9 min on 32 vCPUs (AMD EPYC).", "HSE06 single point (80 atoms, 3 k-points, spin-polarised, cell with vacuum): 3.1 h on 32 vCPUs (AMD EPYC).", "Together these used 132 vCPU-hours.", "These runs were for 4 cuts of its faces together."]}}